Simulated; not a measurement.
{"formula": "Y4C3", "space_group": "I-43d", "property": "large polarons", "method": {"name": "r²SCAN, by Fröhlich's model and Feynman's solution of it, from the band masses, the Born charges and the vibrations at Γ", "program": "dft", "known_error": "In our tests on six simple semiconductors and halides, the electrons' coupling lay within 20% of the value that follows from measurements in five (listed by Devreese, arXiv:cond-mat/0004497) and was half of it in CuCl (whose measured phonon we took from memory), and holes, edges of d or f bands and compounds of Pb, Bi or Po weren't tested."}, "notes": ["Masses are in electron masses, at the polar phonons' energy from each band edge, and α is the Fröhlich coupling. The model leaves out short-range forces, which can trap a carrier whatever its α.", "The remaining notes are on the crystal's structure and ground state.", "In an intermetallic compound, boride, carbide or silicide of a transition metal, the gap in r²SCAN can be too wide as well as too narrow."], "caution": "Some of these results are doubtful; see the notes after them.", "structure": {"cell": {"a": 7.879}, "sites": [["Y", "16c", 0.0447, 0.0447, 0.0447], ["C", "12a", 0.375, 0, 0.25]], "relaxed_in": "r²SCAN", "starting_structure": "a calculated one from the Alexandria database"}, "values": {"electron_frohlich_coupling": 0.665, "electron_polaron_binding_meV": 28, "electron_polaron_mass_m_e": 0.34, "hole_frohlich_coupling": 0.604, "hole_polaron_binding_meV": 25, "hole_polaron_mass_m_e": 0.29, "mean_longitudinal_polar_phonon_meV": 42}, "ground_state": {"method": "r²SCAN", "program": "dft", "energy_above_hull_meV_per_atom": 52, "magnetic_order": "none"}, "notes_on_the_results": {"notes": ["ε∞ is 13.75 and ε₀ is 81.6, and 1/ε∞ − 1/ε₀, as a mean over directions, is 0.0605. The longitudinal polar modes that screen most lie between 13 and 72 meV. One mean stands for them only roughly.", "Electrons, at Γ: the conductivity mass is 0.30, and α uses ⟨√m⟩² = 0.33, over 2 bands. Summed over the polar modes, α is 0.67, and with a mean phonon of 42 meV the length √(ħ/2mω) is 16.6 Å. The polaron is bound by 27.9 meV, and its mass is 0.34. By direction and band, the masses run from about 0.13 to 1.4 or more, so one mass stands for them only roughly.", "Holes, at Γ: the conductivity mass is 0.26, and α uses ⟨√m⟩² = 0.27, over 3 bands. Summed over the polar modes, α is 0.60, and with a mean phonon of 42 meV the length √(ħ/2mω) is 18.3 Å. The polaron is bound by 25.3 meV, and its mass is 0.29. By direction and band, the masses run from about 0.12 to 0.50 or more, so one mass stands for them only roughly.", "With so narrow a calculated gap, ε∞ and a light band's mass can be far off, and the polarons' values with them."]}, "run_times": {"this_property": ["r²SCAN DFPT Γ-point phonons, permittivity and Born charges with their ground state (14 atoms, 6×6×6 k-mesh, further k-points of its own for the field's response): 86 s on 16 vCPUs (AMD EPYC).", "r²SCAN DFPT Γ-point phonons with their ground state (14 atoms, 9×9×9 k-mesh): 2.0 min on 16 vCPUs (AMD EPYC).", "r²SCAN single point with band energies (14 atoms, 5×5×5 k-mesh, bands at 49 k-points): 18 s on 4 vCPUs (AMD EPYC).", "Together these used 56 vCPU-minutes."]}}